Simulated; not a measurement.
{"formula": "Ba3YGa2O8", "space_group": "C2/m", "property": "Bader charges", "method": {"name": "r²SCAN, with Bader's analysis of the density", "program": "our DFT code", "known_error": "In our tests on over 100 crystals, our DFT code's and VASP's mean charges of an element differed by 0.01 e in the median, and by about 0.3 e at most, in perchlorates, where our DFT code's match a calculation with all the electrons."}, "notes": ["Sites are numbered by element in the order of the structure's list, and are given only where an element's atoms differ by 0.05 e or more.", "A Bader charge is not an oxidation state: in a salt it's usually smaller, and in an alloy it also counts how the atoms share the space.", "Our own script averages the atoms' charges, and gives any maximum of the density on a bond between two like atoms of a non-metal or metalloid to those atoms.", "The remaining notes are on the crystal's structure and ground state.", "Where the moments lie on non-metals, the gap in r²SCAN can be far narrower than a hybrid functional's.", "r²SCAN can choose the wrong magnetic order, or give one to a crystal that really has none."], "caution": "The crystal's structure or ground state is in some doubt; see the notes after the results.", "structure": {"cell": {"a": 10.338, "b": 5.925, "c": 7.494, "beta": 93.89}, "sites": [["Ba", "2a", 0, 0, 0], ["Ba", "4i", 0.3319, 0, 0.3378], ["Y", "2c", 0, 0, 0.5], ["Ga", "4i", 0.3373, 0, 0.7759], ["O", "4i", 0.1605, 0, 0.7247], ["O", "4i", 0.3894, 0, 0.015], ["O", "8j", 0.0996, 0.2522, 0.3386]], "relaxed_in": "r²SCAN", "starting_structure": "a calculated one from the Alexandria database"}, "values": {"mean_charges_e": {"Ba": 1.59, "Y": 2.22, "Ga": 1.86, "O": -1.34}, "charges_of_unlike_sites_e": {"Ba1": 1.63, "Ba2": 1.57, "O1": -1.42, "O2": -1.08, "O3": -1.43}, "mean_basin_volumes_Å3": {"Ba": 24.5, "Y": 11.9, "Ga": 8.9, "O": 15.7}}, "ground_state": {"method": "r²SCAN", "program": "our DFT code", "energy_above_hull_meV_per_atom": 66, "magnetic_order": "ferromagnetic", "kind_of_order_is_decided_in_this_method": false}, "notes_on_the_results": {"notes": ["The remaining notes are on the crystal's structure and ground state.", "The crystal's relaxation began in space group P-3m1 with 14 atoms in the primitive cell, and didn't keep that symmetry.", "The magnetic order is undecided, since the lowest states are too close to rank with confidence.", "The gap depends on the order: in r²SCAN and on the same k-points, another state, with opposed spins and no net moment, has a gap that is 0.12 eV wider."]}, "run_times": {"this_property": ["Our DFT code, r²SCAN single point with Bader charges (28 atoms, 144 k-points, spin-polarised): 66 s on 16 vCPUs (AMD EPYC)."]}}